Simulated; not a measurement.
{"material": "amorphous Y₀.₇Ba₀.₃O₁.₃₅ on GaN", "family": "amorphous insulators on GaN and silicon carbide", "design": {"channel": "GaN", "host": "Y", "guest": "Ba", "share": 0.3, "nitrogen": 0}, "what": "one cell of amorphous Y₀.₇Ba₀.₃O₁.₃₅", "formula": "Ba12Y28O54", "method": "Quenched from the melt with the learned potential PET-MAD, which also gave the vibrations, and relaxed with its cell in r²SCAN (our DFT code). The gap with vibrations is from one snapshot, so its difference from the gap at rest is noisy. A gap is at Γ. It passes over one filled level for every 20 anions, and up to as many empty ones that are spread over fewer than ten atoms. The optical permittivity is from r²SCAN in VASP.", "check_against_measurements": {"summary": "Barriers for holes were compared with 18 photoemission values from three groups, mostly of simple oxides on GaN. A change of insulator within one group's values was 0.63 eV off, against 1.03 eV for predicting no change, but among the metal oxides alone it was hardly better than predicting no change. Barriers for electrons failed the same check (1.6 eV off, no better than no change), and oxynitrides, the interface's own dipole and the other properties are unchecked.", "properties": {"barrier for holes": {"bar": "missed, with an error in a change of 0.63 eV, where 0.5 was allowed and predicting no change gives 1.03", "least_change_taken_as_resolved": "0.65 eV"}}, "failed": {"barrier for electrons": "an error in a change of 1.63 eV, against a bar of 0.50 and 1.60 for predicting no change"}}, "known_limit": "Against 12 measured cases on GaN and SiC, ten of this method's conduction edges were within about 0.8 eV, as often high as low. MgO's was about 3 eV too low, and that of an oxide of Al and Ti 1.5 eV too high. So a change in the barrier for electrons between insulators was no better than predicting none.", "caveats": ["By our own rule, a cell is partly crystallised if its cations' strongest Bragg peak is over half a perfect crystal's. Glassy ones have 0.15 to 0.4 of it, and some lie between.", "The hybrid's gaps of these glasses can miss those of real films by about 2 eV either way. Silica's is 9.9 eV against a measured 8.9 (Afanas'ev and Stesmans, 2000), and MgO's barriers on GaN are 2.3 eV for holes and 0.1 for electrons, against a measured 1.2 and 2.8 (Supardan and colleagues, 2019)."], "quench_ps": 14.1, "partly_crystallised": false, "density_g_cm3": 4.827, "optical_permittivity_zz": 3.519, "gap_ev": {"r2scan": 3.531, "hse06": 4.463, "dielectric_dependent_pbe0": 5.482, "dielectric_dependent_pbe0_with_vibrations": 5.197}, "cations": {"Ba": {"anions_around": 5.25, "median_bond_angstrom": 2.675}, "Y": {"anions_around": 5.5, "median_bond_angstrom": 2.246}}, "largest_force_left_ev_angstrom": 0.054, "structure_from_learned_potential": {"lattice_angstrom": [[12.048, 0.0, 0.0], [0.0, 12.048, 0.0], [0.0, 0.0, 12.048]], "sites_fractional": [["Y", 0.876, 0.8888, 0.8404], ["Ba", 0.4286, 0.8403, 0.4918], ["O", 0.6477, 0.2498, 0.6205], ["Ba", 0.0544, 0.9535, 0.5853], ["O", 0.2574, 0.9188, 0.9432], ["O", 0.1872, 0.7765, 0.5429], ["O", 0.21, 0.3479, 0.333], ["Y", 0.1104, 0.5928, 0.1404], ["O", 0.0013, 0.4603, 0.1997], ["Y", 0.3795, 0.7058, 0.222], ["O", 0.5484, 0.7021, 0.679], ["O", 0.3296, 0.1575, 0.4817], ["Ba", 0.3077, 0.9763, 0.1382], ["Y", 0.5975, 0.178, 0.1825], ["O", 0.4798, 0.5539, 0.2169], ["O", 0.7558, 0.7461, 0.7934], ["O", 0.6434, 0.5162, 0.4929], ["O", 0.8714, 0.8096, 0.4555], ["O", 0.3737, 0.3502, 0.6917], ["Y", 0.6076, 0.8636, 0.7318], ["Ba", 0.7718, 0.6793, 0.5833], ["O", 0.2328, 0.5979, 0.2921], ["Y", 0.9465, 0.2087, 0.4739], ["O", 0.483, 0.6135, 0.9271], ["Y", 0.3931, 0.768, 0.9464], ["O", 0.4593, 0.3029, 0.1968], ["Y", 0.9121, 0.5968, 0.8655], ["O", 0.6441, 0.785, 0.341], ["O", 0.0083, 0.4409, 0.8615], ["Y", 0.5334, 0.2944, 0.7748], ["Ba", 0.9127, 0.0566, 0.1537], ["Y", 0.0084, 0.4033, 0.6911], ["Y", 0.3562, 0.2466, 0.0427], ["Y", 0.1998, 0.1714, 0.3616], ["O", 0.7592, 0.534, 0.9352], ["O", 0.4714, 0.107, 0.0558], ["O", 0.7197, 0.9805, 0.8127], ["Y", 0.0893, 0.3036, 0.1568], ["O", 0.6864, 0.2087, 0.8568], ["O", 0.239, 0.4176, 0.0949], ["Y", 0.3399, 0.432, 0.2455], ["Y", 0.7754, 0.1274, 0.6974], ["Y", 0.2604, 0.2218, 0.632], ["O", 0.2205, 0.1655, 0.1774], ["O", 0.2718, 0.1839, 0.897], ["O", 0.017, 0.6572, 0.0029], ["Ba", 0.0882, 0.4705, 0.4312], ["O", 0.7267, 0.3062, 0.1708], ["O", 0.8791, 0.2738, 0.6747], ["O", 0.4378, 0.663, 0.4116], ["O", 0.0661, 0.0725, 0.4219], ["O", 0.2172, 0.0566, 0.6969], ["Y", 0.1662, 0.753, 0.3683], ["Y", 0.3408, 0.0328, 0.8242], ["Y", 0.629, 0.604, 0.8243], ["O", 0.9747, 0.2467, 0.2929], ["O", 0.7713, 0.5737, 0.2723], ["O", 0.6213, 0.9315, 0.5645], ["O", 0.8735, 0.5252, 0.6814], ["O", 0.8047, 0.899, 0.241], ["Ba", 0.4522, 0.5326, 0.5919], ["Y", 0.6281, 0.9047, 0.1913], ["Y", 0.8568, 0.7362, 0.2901], ["Y", 0.6003, 0.0639, 0.9217], ["Y", 0.744, 0.399, 0.599], ["O", 0.8704, 0.382, 0.4547], ["O", 0.4777, 0.8218, 0.1169], ["O", 0.6908, 0.0451, 0.0827], ["O", 0.1015, 0.2819, 0.5625], ["O", 0.9907, 0.9287, 0.9749], ["O", 0.0105, 0.7602, 0.7853], ["O", 0.2999, 0.8488, 0.3122], ["O", 0.0311, 0.7138, 0.2597], ["Y", 0.1488, 0.6859, 0.6909], ["Ba", 0.5335, 0.1318, 0.5058], ["Ba", 0.0735, 0.1119, 0.8794], ["Y", 0.7458, 0.9424, 0.4288], ["O", 0.4885, 0.1145, 0.76], ["O", 0.9296, 0.024, 0.7399], ["O", 0.614, 0.4574, 0.7262], ["O", 0.253, 0.6992, 0.8331], ["O", 0.1435, 0.5202, 0.6393], ["O", 0.816, 0.0864, 0.512], ["Ba", 0.2965, 0.4765, 0.8752], ["Ba", 0.833, 0.3264, 0.9505], ["O", 0.2523, 0.7169, 0.0789], ["Ba", 0.5915, 0.4631, 0.0684], ["Y", 0.12, 0.7953, 0.9475], ["Y", 0.8459, 0.4003, 0.2746], ["Y", 0.6029, 0.6074, 0.3457], ["O", 0.6039, 0.0424, 0.311], ["O", 0.9901, 0.2191, 0.0371], ["O", 0.4867, 0.9032, 0.8606], ["O", 0.4626, 0.3509, 0.9392]]}, "structure_after_r2scan": {"lattice_angstrom": [[11.577, 0.12, -0.346], [0.12, 12.11, -0.128], [-0.346, -0.128, 12.285]], "sites_fractional": [["Y", 0.8767, 0.8856, 0.8243], ["Ba", 0.4292, 0.8854, 0.467], ["O", 0.6248, 0.2464, 0.6132], ["Ba", 0.0511, 0.9573, 0.5642], ["O", 0.2637, 0.9032, 0.9589], ["O", 0.1953, 0.7855, 0.5449], ["O", 0.3092, 0.354, 0.4043], ["Y", 0.1038, 0.5846, 0.1396], ["O", 0.9852, 0.451, 0.163], ["Y", 0.3752, 0.7059, 0.2026], ["O", 0.5375, 0.6983, 0.6793], ["O", 0.3369, 0.1172, 0.4916], ["Ba", 0.302, 0.9955, 0.1417], ["Y", 0.6197, 0.1753, 0.1713], ["O", 0.4855, 0.5551, 0.2231], ["O", 0.7514, 0.7437, 0.7917], ["O", 0.625, 0.516, 0.4964], ["O", 0.8681, 0.8103, 0.466], ["O", 0.3568, 0.3547, 0.7045], ["Y", 0.5969, 0.8598, 0.7274], ["Ba", 0.7689, 0.6791, 0.5875], ["O", 0.2407, 0.5746, 0.278], ["Y", 0.9437, 0.2151, 0.4806], ["O", 0.4912, 0.6113, 0.9299], ["Y", 0.401, 0.7703, 0.9421], ["O", 0.4824, 0.2987, 0.2026], ["Y", 0.9142, 0.5921, 0.8616], ["O", 0.6205, 0.801, 0.3415], ["O", 0.0268, 0.4372, 0.8548], ["Y", 0.528, 0.2993, 0.7788], ["Ba", 0.927, 0.0212, 0.1369], ["Y", 0.0134, 0.4021, 0.6855], ["Y", 0.3641, 0.2538, 0.0492], ["Y", 0.1966, 0.1888, 0.3809], ["O", 0.7622, 0.5326, 0.9316], ["O", 0.4799, 0.1073, 0.0527], ["O", 0.7136, 0.9818, 0.8028], ["Y", 0.0918, 0.297, 0.1473], ["O", 0.6895, 0.2068, 0.8506], ["O", 0.2408, 0.4059, 0.1008], ["Y", 0.3554, 0.4271, 0.255], ["Y", 0.7593, 0.1186, 0.678], ["Y", 0.284, 0.2005, 0.6423], ["O", 0.2379, 0.1887, 0.2105], ["O", 0.243, 0.1572, 0.9522], ["O", 0.0084, 0.6624, 0.0039], ["Ba", 0.1199, 0.4606, 0.4322], ["O", 0.7441, 0.3103, 0.1671], ["O", 0.8817, 0.2656, 0.6643], ["O", 0.4076, 0.6801, 0.4079], ["O", 0.0557, 0.0815, 0.408], ["O", 0.2017, 0.0642, 0.7193], ["Y", 0.2045, 0.7267, 0.3796], ["Y", 0.325, 0.0321, 0.8525], ["Y", 0.6257, 0.6012, 0.8184], ["O", 0.0318, 0.295, 0.3218], ["O", 0.7666, 0.5783, 0.2923], ["O", 0.6298, 0.9301, 0.5693], ["O", 0.8629, 0.5161, 0.6844], ["O", 0.8078, 0.8868, 0.2429], ["Ba", 0.4278, 0.5318, 0.5885], ["Y", 0.6277, 0.9055, 0.1853], ["Y", 0.865, 0.732, 0.3061], ["Y", 0.6026, 0.0657, 0.9154], ["Y", 0.7318, 0.3945, 0.5991], ["O", 0.8502, 0.3731, 0.4524], ["O", 0.4762, 0.8188, 0.1105], ["O", 0.7042, 0.0353, 0.0766], ["O", 0.1149, 0.2743, 0.5647], ["O", 0.9938, 0.928, 0.9603], ["O", 0.006, 0.7484, 0.782], ["O", 0.2842, 0.8461, 0.2873], ["O", 0.041, 0.6888, 0.2837], ["Y", 0.1474, 0.6949, 0.6832], ["Ba", 0.5126, 0.2133, 0.4352], ["Ba", 0.0445, 0.134, 0.8556], ["Y", 0.7368, 0.9452, 0.4288], ["O", 0.452, 0.1319, 0.7794], ["O", 0.922, 0.0114, 0.718], ["O", 0.604, 0.4542, 0.723], ["O", 0.2537, 0.6994, 0.8286], ["O", 0.1312, 0.5309, 0.6281], ["O", 0.8111, 0.0918, 0.5027], ["Ba", 0.2874, 0.4868, 0.8886], ["Ba", 0.8339, 0.3291, 0.9587], ["O", 0.2528, 0.6868, 0.0627], ["Ba", 0.5996, 0.4753, 0.0728], ["Y", 0.1223, 0.7849, 0.944], ["Y", 0.8527, 0.4104, 0.277], ["Y", 0.5895, 0.6215, 0.3598], ["O", 0.6051, 0.0483, 0.3002], ["O", 0.9825, 0.1985, 0.046], ["O", 0.4862, 0.9076, 0.8597], ["O", 0.4652, 0.3518, 0.9457]]}, "run_times": ["r²SCAN and HSE06 on the channel's crystal in our DFT code (4 atoms): 11 s on 16 vCPUs (Intel Xeon).", "melt, quench and vibrations of the glass with PET-MAD, 6 runs (94 atoms): 1,695 to 3,672 s each on 4 vCPUs (AMD EPYC).", "r²SCAN relaxation of the glass in our DFT code, 6 runs (94 atoms): 184 to 677 s each on 16 vCPUs (Intel Xeon).", "levels of the glass in our DFT code, once with HSE06 and twice with dielectric-dependent PBE0, 6 runs (94 atoms): 364 to 770 s each on 16 vCPUs (Intel Xeon).", "melt and quench of the insulator on the channel with PET-MAD, 10 runs (278 atoms): 1,029 to 1,804 s each on 16 vCPUs (AMD EPYC).", "r²SCAN relaxation of the stack in our DFT code, 10 runs (368 atoms): 343 to 2,339 s each on 16 vCPUs (Intel Xeon)."]}